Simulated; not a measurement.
{"material": "amorphous Si₈₈H₁₂ at 2.167 g/cm³", "nominal_atomic_percent": {"H": 12.0, "Si": 88.0}, "how_its_cells_were_made": "Learned potentials (NEPs) cooled 6 melts of about 109 atoms (starting temperature 2000 to 2300 K) at 19 to 320 K/ps, at the stated density. Of several coolings of each, the amorphous one of lowest energy was annealed by the learned potential PET-MAD. The amorphous ones were 5 from NEP89 and 1 from the NEP fitted to PBEsol. VASP, in r²SCAN+rVV10 without spin, then relaxed each glass's atoms at 0 K. Springs hindered gas molecules from forming while it was hot. The density is an input. So fast a quench leaves far more dangling bonds than a real film has, and the composition may really crystallise or unmix.", "cell": "Number 1 of 6. One cell's values scatter about the glass's.", "atoms_in_the_cell": {"H": 14, "Si": 98}, "structure": {"method": "A learned potential's quench, last relaxed in r²SCAN+rVV10 by our DFT code.", "cubic_cell_side_angstrom": 12.846, "positions_angstrom": {"H": [[10.44, 7.61, 0.04], [8.69, 0.54, 5.41], [1.63, 6.18, 2.38], [6.11, 11.5, 4.16], [2.04, 12.8, 7.27], [8.54, 11.25, 3.46], [12.47, 0.34, 5.85], [9.55, 4.94, 12.05], [2.86, 9.59, 9.96], [11.0, 6.2, 2.88], [8.76, 0.17, 12.26], [6.06, 8.97, 5.28], [0.51, 9.31, 10.61], [6.24, 3.03, 0.83]], "Si": [[3.28, 12.74, 4.11], [1.26, 3.02, 5.8], [8.53, 12.6, 8.24], [0.73, 7.18, 6.08], [4.65, 5.31, 4.91], [6.68, 12.58, 9.62], [3.58, 12.57, 10.51], [12.79, 3.88, 4.06], [6.75, 5.02, 11.01], [10.41, 3.71, 8.89], [0.45, 8.54, 7.98], [8.17, 5.39, 2.0], [4.39, 5.5, 1.13], [7.33, 10.55, 10.69], [7.49, 10.54, 0.23], [3.48, 3.43, 8.93], [4.38, 3.21, 3.85], [1.53, 7.82, 2.46], [9.68, 9.39, 7.67], [4.57, 1.84, 7.43], [8.12, 10.8, 6.73], [6.47, 4.47, 0.51], [8.61, 4.29, 4.08], [5.59, 11.78, 1.05], [3.16, 3.66, 1.89], [3.58, 8.85, 3.1], [8.66, 5.27, 9.4], [0.47, 10.51, 4.16], [0.54, 11.51, 2.06], [12.2, 2.67, 12.04], [8.93, 8.16, 4.31], [9.79, 7.19, 10.39], [1.59, 12.0, 11.59], [2.79, 10.56, 4.88], [2.85, 6.04, 6.47], [10.63, 10.96, 11.21], [12.83, 10.7, 10.66], [8.6, 1.38, 6.63], [10.44, 12.75, 9.67], [10.72, 0.49, 3.71], [1.31, 1.5, 11.87], [4.76, 8.31, 12.28], [12.57, 1.57, 6.69], [6.85, 4.71, 5.78], [6.92, 8.29, 0.62], [3.28, 1.84, 5.44], [2.94, 1.65, 0.67], [6.11, 7.8, 8.14], [1.79, 10.47, 0.46], [4.93, 6.87, 3.14], [6.54, 2.41, 6.24], [4.65, 12.44, 8.4], [12.64, 1.81, 3.03], [11.29, 11.33, 5.05], [11.16, 12.23, 1.65], [10.42, 2.08, 10.58], [5.48, 12.56, 3.31], [9.12, 10.49, 4.61], [0.03, 8.24, 4.14], [3.95, 6.99, 8.34], [12.34, 7.02, 9.83], [0.53, 8.48, 0.44], [10.01, 4.81, 0.63], [6.36, 1.77, 10.92], [4.84, 0.58, 12.34], [0.98, 4.6, 2.14], [6.06, 9.59, 6.66], [2.4, 1.64, 9.9], [3.35, 6.36, 12.01], [1.69, 4.36, 7.66], [9.51, 7.36, 6.53], [9.86, 10.66, 0.54], [10.75, 4.38, 5.11], [6.25, 8.54, 10.4], [12.44, 4.86, 0.19], [11.53, 6.06, 6.52], [11.4, 1.6, 1.05], [1.1, 0.59, 8.26], [7.7, 6.15, 7.46], [12.33, 5.07, 8.53], [11.77, 10.3, 7.19], [0.83, 6.64, 11.85], [10.49, 2.7, 6.78], [7.73, 7.13, 11.62], [3.91, 10.51, 7.07], [8.5, 1.62, 11.95], [11.03, 8.64, 0.96], [6.36, 1.81, 3.9], [9.31, 2.58, 1.08], [12.37, 11.86, 8.75], [10.87, 7.68, 3.1], [1.76, 0.6, 2.47], [2.73, 9.02, 8.58], [4.0, 9.97, 1.02], [7.23, 7.39, 2.77], [9.36, 9.47, 9.95], [8.7, 2.06, 3.27], [4.44, 5.33, 10.1]]}}, "density": {"method": "It's an input.", "g_per_cm3": 2.17}, "pressure": {"method": "The static pressure at that density, in r²SCAN+rVV10 by our DFT code.", "known_error": "It was within 1.5 GPa of VASP's in 19 films. It depends on the quench, and isn't a prediction of a deposited film's stress.", "gpa": -1.1}, "thermal_conductivity": {"method": "Calculated by the harmonic theory of Allen and Feldman, in r²SCAN+rVV10 without spin, by our plane-wave PAW DFT code. That relaxed the cell's atoms again at its volume, to 0.003 eV/Å, and found its force constants by perturbation theory, at 500 eV and the k-point (¼, ¼, ¼). They were interpolated to 4×4×4 wavevectors, with the long-ranged forces of the Born charges. A mode's diffusivity sums its couplings to the others by the heat flux, and we gave that sum's delta function a Gaussian's standard deviation of 1.1 meV, which is four spacings of the lower half of the modes. The modes have Bose–Einstein statistics, and the structure is frozen at every temperature. Anharmonicity, the long free paths of sound waves, any electrons' heat and a film's interfaces are left out.", "known_error": "It failed its check, and can read far too low. For 17 films of silicon nitride, silicon and carbon at room temperature, it gave a median 0.7 of the measured value, and 0.4 to 1.0 for eight in ten. It told them apart no better than one constant does. Hydrogenated silicon came out at a third of the measured value, and a bulk diamond-like carbon at under a tenth. Three carbon films read 0.8 to 1.5 at room temperature, and 0.4 to 0.9 at 100 K.", "cautions": ["Some of these results are doubtful; see the notes after them."], "at_300_k_w_per_m_k": 0.701, "along_x_y_and_z_at_300_k_w_per_m_k": [0.832, 0.621, 0.651], "by_temperature_w_per_m_k": {"100 K": 0.436, "150 K": 0.563, "200 K": 0.634, "250 K": 0.676, "300 K": 0.701, "400 K": 0.73, "500 K": 0.744, "600 K": 0.752}, "notes_on_the_results": {"cautions": ["In this cell, halving or doubling the Gaussian changes the value at 300 K by 14%.", "In this cell, halving or doubling the Gaussian changes the value at 100 K by 21%."]}}, "dielectric_response": {"method": "Perturbation theory in r²SCAN+rVV10 by our DFT code, on a shifted 2×2×2 mesh, with the ions' part from the harmonic modes at Γ. One soft mode can dominate that part in a cell.", "known_error": "These weren't checked against measurements, and defect levels in a quenched cell's gap can inflate them. In 16 cells the electronic constant was a median 7% above that of a method in VASP, and the static one 11%.", "electronic_dielectric_constant": 14.5, "static_dielectric_constant": 15.4, "mean_born_charges_e": {"H": -0.8, "Si": 0.11}}, "run_times": ["r²SCAN+rVV10 relaxation, perturbation theory with a field and Allen–Feldman sums in our DFT code (112 atoms): 1,886 s on 16 vCPUs (AMD EPYC)."]}